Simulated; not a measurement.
{"formula": "Ti3O5", "space_group": "P1", "property": "magnetic ground state among collinear orders", "method": {"name": "r²SCAN+U (U = 1.4 eV on Ti)", "program": "dft", "known_error": "On oxides and halides with a U in our tests, it told rightly whether a magnet has a net moment or is an antiferromagnet in 158 of 184, missed measured ordered moments by 0.3 μB on average, and gave an order to 10 of 11 that really have none."}, "notes": ["The moments are spins alone, and a site's is that within a sphere whose radius is about 0.4 of its atom's shortest bond.", "A label such as Ti4 counts that element's sites, in the structure's order.", "A U can give moments to a compound with one d electron that really has none, as it does the metal SrVO₃, and VO₂, whose ions really pair.", "With a U, an order of the d orbitals can distort a crystal far more than it really does."], "caution": "Some of these results are doubtful; see the notes after them.", "values": {"magnetic_order": "antiferromagnetic", "kind_of_order_is_decided_in_this_method": true, "net_moment_μB_per_formula_unit": 0.0, "site_moments_μB": {"Ti4": [0.65, -0.65], "Ti2": [0.06, -0.06], "Ti3": [0.12, -0.12], "Ti1": [0.62, -0.62], "Ti5": [0.65, -0.65], "Ti6": [0.64, -0.64], "O4": [0.03, -0.03], "O2": [0.04, -0.04]}, "list_of_orders": [{"order": "the ground state's order (spins opposed in half of the Ti4–Ti6 pairs at 3.16 Å, none of the Ti4–Ti5 pairs at 3.17 Å, none of the Ti1–Ti5 pairs at 3.73 Å, none of the Ti4–Ti6 pairs at 3.80 Å, all of the Ti4–Ti4 pairs at 3.81 Å, all of the Ti1–Ti1 pairs at 3.81 Å and all of the Ti5–Ti5 pairs at 3.81 Å)", "energy_meV_per_magnetic_atom": -8.5}, {"order": "spins opposed in half of the Ti4–Ti6 pairs at 3.16 Å, none of the Ti4–Ti5 pairs at 3.17 Å, all of the Ti1–Ti5 pairs at 3.73 Å, none of the Ti4–Ti6 pairs at 3.80 Å, all of the Ti4–Ti4 pairs at 3.81 Å, all of the Ti1–Ti1 pairs at 3.81 Å and all of the Ti5–Ti5 pairs at 3.81 Å", "energy_meV_per_magnetic_atom": -7.1}, {"order": "spins opposed in half of the Ti4–Ti6 pairs at 3.16 Å, all of the Ti4–Ti5 pairs at 3.17 Å, none of the Ti1–Ti5 pairs at 3.73 Å, none of the Ti4–Ti6 pairs at 3.80 Å, all of the Ti4–Ti4 pairs at 3.81 Å, all of the Ti1–Ti1 pairs at 3.81 Å and all of the Ti5–Ti5 pairs at 3.81 Å", "energy_meV_per_magnetic_atom": -6.9}, {"order": "spins opposed in half of the Ti4–Ti6 pairs at 3.16 Å, none of the Ti4–Ti5 pairs at 3.17 Å, all of the Ti1–Ti5 pairs at 3.73 Å, all of the Ti4–Ti6 pairs at 3.80 Å, all of the Ti4–Ti4 pairs at 3.81 Å, all of the Ti1–Ti1 pairs at 3.81 Å and all of the Ti5–Ti5 pairs at 3.81 Å", "energy_meV_per_magnetic_atom": -3.4}, {"order": "spins opposed in all of the Ti4–Ti6 pairs at 3.16 Å, all of the Ti4–Ti5 pairs at 3.17 Å, none of the Ti1–Ti5 pairs at 3.73 Å, all of the Ti4–Ti6 pairs at 3.80 Å, none of the Ti4–Ti4 pairs at 3.81 Å, none of the Ti1–Ti1 pairs at 3.81 Å and none of the Ti5–Ti5 pairs at 3.81 Å", "energy_meV_per_magnetic_atom": 0}]}, "structure": {"cell": {"a": 3.82, "b": 5.309, "c": 9.997, "alpha": 90.74, "beta": 90.08, "gamma": 110.86}, "sites": [["Ti", "1a", 0, 0, 0], ["Ti", "1a", 0.0022, 0.006, 0.3739], ["Ti", "1a", 0.2737, 0.5471, 0.8732], ["Ti", "1a", 0.2776, 0.5465, 0.4974], ["Ti", "1a", 0.3276, 0.659, 0.1865], ["Ti", "1a", 0.9414, 0.8871, 0.6855], ["O", "1a", 0.0745, 0.1655, 0.5519], ["O", "1a", 0.0943, 0.1901, 0.8189], ["O", "1a", 0.1799, 0.3534, 0.3154], ["O", "1a", 0.1875, 0.3722, 0.0502], ["O", "1a", 0.3646, 0.733, 0.6936], ["O", "1a", 0.4377, 0.8744, 0.0079], ["O", "1a", 0.4532, 0.9068, 0.3669], ["O", "1a", 0.825, 0.6502, 0.5013], ["O", "1a", 0.8248, 0.6502, 0.865], ["O", "1a", 0.9045, 0.8129, 0.1926]], "relaxed_in": "r²SCAN+U (U = 1.4 eV on Ti)", "starting_structure": "a calculated one from the Materials Project"}, "ground_state": {"method": "r²SCAN+U", "program": "dft", "energy_above_hull_meV_per_atom": 0}, "notes_on_the_results": {"notes": ["By their coarse meshes of k-points, the list's energies can be several meV off.", "The crystal's structure is within 0.1 Å of space group Cm.", "The crystal's relaxation began in space group C2/m with 16 atoms in the primitive cell, and didn't keep that symmetry.", "Spins are parallel out to 3.14 Å, and opposed in all of the Ti1–Ti5 pairs at 3.16 Å and in none of the Ti4–Ti5 pairs at 3.17 Å. The spins form (1 −1 0) layers 1.2 to 2.4 Å apart, two up and two down. The pairs that O bridges at over 140° are Ti–O–Ti at 3.74 Å (151°) and 3.80 Å (152°), all parallel; and Ti–O–Ti at 3.82 Å (144 to 150°), all opposed.", "This is the lowest state found from 37 collinear starts. The list's distances and energies, per magnetic atom, are from rougher runs with fewer k-points, on the structure relaxed from parallel spins. With the two compared states relaxed and with the full k-points, this state lies 10.0 meV per magnetic atom below the state that parallel spins led to. Some spins of a parallel start turned over by themselves, so there is no relaxed parallel state to compare with. The list leaves out further states, from −5.5 up. The atoms that count as magnetic here are 2/3 of the Ti.", "The electrons with a U may settle in several states, and this is the lowest that a search found in this cell. The orbitals with a U have less symmetry than the starting structure, and the atoms were free to follow. A run that starts from free atoms' orbitals, with high parallel spins, ends instead in a metal. Before DFT's relaxation, which may have begun from a structure that a learned potential had relaxed, that lies 8 meV per atom above the lowest state that a search of the orbitals finds."]}}